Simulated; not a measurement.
{"formula": "HgCrMoF6", "space_group": "P-31c", "property": "Bader charges", "method": {"name": "r²SCAN+U (U = 1 eV on Cr and 2.7 eV on Mo), with Bader's analysis of the density", "program": "our DFT code", "known_error": "In our tests on over 100 crystals, our DFT code's and VASP's mean charges of an element differed by 0.01 e in the median, and by about 0.3 e at most, in perchlorates, where our DFT code's match a calculation with all the electrons."}, "notes": ["A Bader charge is not an oxidation state: in a salt it's usually smaller, and in an alloy it also counts how the atoms share the space.", "Our own script averages the atoms' charges, and gives any maximum of the density on a bond between two like atoms of a non-metal or metalloid to those atoms.", "The values leave out spin–orbit coupling.", "The remaining notes are on the crystal's structure and ground state.", "The gap in r²SCAN+U may be too narrow, but a U on Mo or W can also open a gap in a crystal that is really a metal.", "r²SCAN+U can choose the wrong magnetic order, or give one to a crystal that really has none."], "caution": "The crystal's structure or ground state is in some doubt; see the notes after the results.", "values": {"mean_charges_e": {"Hg": 0.05, "Cr": 2.04, "Mo": 2.18, "F": -0.71}, "mean_basin_volumes_Å3": {"Hg": 49.3, "Cr": 7.7, "Mo": 13.7, "F": 15.9}}, "structure": {"cell": {"a": 5.387, "c": 15.636}, "sites": [["Hg", "2b", 0, 0, 0], ["Cr", "2c", "1/3", "2/3", 0.25], ["Mo", "2d", "2/3", "1/3", 0.25], ["F", "12i", 0.0212, 0.3735, 0.185]], "relaxed_in": "r²SCAN+U (U = 1 eV on Cr and 2.7 eV on Mo)", "starting_structure": "a calculated one from the Alexandria database"}, "ground_state": {"method": "r²SCAN+U", "program": "our DFT code", "energy_above_hull_meV_per_atom": 147, "magnetic_order": "ferromagnetic", "kind_of_order_is_decided_in_this_method": false}, "notes_on_the_results": {"notes": ["The basins leave out 16% of the cell, where the density is under 0.001 electrons per bohr³.", "The remaining notes are on the crystal's structure and ground state.", "The magnetic order is undecided, since the lowest states are too close to rank with confidence."]}, "run_times": {"this_property": ["Our DFT code, r²SCAN+U single point with Bader charges (18 atoms, 96 k-points, spin-polarised): 29 s on 16 vCPUs (Intel Xeon)."]}}